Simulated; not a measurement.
{"formula": "BiCu2AlSe4", "space_group": "I-42m", "property": "infrared spectrum", "method": {"name": "r²SCAN+rVV10, from the harmonic vibrations at Γ and the Born charges, with the response to a field in r²SCAN", "program": "dft", "known_error": "In our tests of r²SCAN on 200 measured infrared and Raman lines of 41 crystals, half of the frequencies were within 1.6% and nine in ten within 7%, soft ones worst, but no intensity was compared with a measurement."}, "notes": ["By symmetry, the optical modes are 2A1 + 2B1, seen in Raman spectra alone; 4B2 + 6E, seen in both Raman and infrared spectra; and A2, seen in neither.", "Only a few kinds of bond are examined in naming a mode's motion, so it may also stretch others.", "The lines are at their harmonic, transverse frequencies. Stability away from Γ wasn't calculated. Intensities are areas, averaged over directions and for a mole of the formula as it's written. A relative one has the largest as 100, and is null where symmetry forbids the line. Brackets give the direction of the field that is absorbed. Only the main shares of the kinetic energy are given.", "The remaining notes are on the crystal's structure and ground state.", "The ground state's two gaps alone don't show whether spin–orbit coupling has inverted the bands.", "r²SCAN+rVV10 puts Cu's and Ag's filled d levels too high, so such a compound's gap is typically 0.6 to 1.1 eV too narrow, and can close.", "With spin–orbit coupling a gap in r²SCAN+rVV10 is usually too narrow, unless the bands are inverted, so it needn't be nearer the real one than the gap without."], "caution": "Some of these results are doubtful; see the notes after them.", "structure": {"cell": {"a": 5.896, "c": 11.106}, "sites": [["Bi", "2a", 0, 0, 0], ["Cu", "4d", 0, 0.5, 0.25], ["Al", "2b", 0, 0, 0.5], ["Se", "8i", 0.2176, 0.2176, 0.359]], "relaxed_in": "r²SCAN+rVV10", "starting_structure": "a calculated one from the Alexandria database"}, "values": {"infrared_active_lines": 10, "strongest_line_cm-1": 329, "its_intensity_km_per_mol": 815, "total_intensity_km_per_mol": 1561, "highest_polar_longitudinal_frequency_cm-1": 368, "lines": [{"frequency_cm-1": 32, "symmetry": "E (⊥ c)", "relative_intensity": 1, "raman_active": true, "kinetic_energy": "Se 41%, Bi 30%, Cu 29%"}, {"frequency_cm-1": 51, "symmetry": "B1", "relative_intensity": null, "raman_active": true, "kinetic_energy": "Cu 80%, Se 20%"}, {"frequency_cm-1": 61, "symmetry": "B2 (∥ c)", "relative_intensity": 0, "raman_active": true, "kinetic_energy": "Bi 48%, Se 32%"}, {"frequency_cm-1": 92, "symmetry": "E (⊥ c)", "relative_intensity": 0, "raman_active": true, "kinetic_energy": "Cu 51%, Se 40%"}, {"frequency_cm-1": 129, "symmetry": "B2 (∥ c)", "relative_intensity": 6, "raman_active": true, "kinetic_energy": "Cu 67%, Se 29%", "motion": "stretches Cu–Se"}, {"frequency_cm-1": 142, "symmetry": "E (⊥ c)", "relative_intensity": 49, "raman_active": true, "kinetic_energy": "Se 56%, Bi 39%"}, {"frequency_cm-1": 158, "symmetry": "E (⊥ c)", "relative_intensity": 2, "raman_active": true, "kinetic_energy": "Cu 57%, Se 39%", "motion": "stretches Cu–Se"}, {"frequency_cm-1": 165, "symmetry": "A2", "relative_intensity": null, "raman_active": false, "kinetic_energy": "Se 100%", "motion": "stretches Cu–Se"}, {"frequency_cm-1": 170, "symmetry": "A1", "relative_intensity": null, "raman_active": true, "kinetic_energy": "Se 100%"}, {"frequency_cm-1": 176, "symmetry": "B2 (∥ c)", "relative_intensity": 9, "raman_active": true, "kinetic_energy": "Se 78%, Bi 21%"}, {"frequency_cm-1": 180, "symmetry": "B1", "relative_intensity": null, "raman_active": true, "kinetic_energy": "Se 80%, Cu 20%", "motion": "stretches Cu–Se"}, {"frequency_cm-1": 186, "symmetry": "E (⊥ c)", "relative_intensity": 5, "raman_active": true, "kinetic_energy": "Se 59%, Cu 40%", "motion": "stretches Cu–Se"}, {"frequency_cm-1": 202, "symmetry": "A1", "relative_intensity": null, "raman_active": true, "kinetic_energy": "Se 100%"}, {"frequency_cm-1": 329, "symmetry": "E (⊥ c)", "relative_intensity": 100, "raman_active": true, "kinetic_energy": "Al 80%, Se 20%", "motion": "stretches Al–Se"}, {"frequency_cm-1": 361, "symmetry": "B2 (∥ c)", "relative_intensity": 19, "raman_active": true, "kinetic_energy": "Al 85%", "motion": "stretches Al–Se"}]}, "ground_state": {"method": "r²SCAN+rVV10", "program": "dft", "energy_above_hull_meV_per_atom": 87, "magnetic_order": "none"}, "notes_on_the_results": {"notes": ["The Born charges, as means over directions and each element's atoms, are 2.89 for Bi, 0.86 for Cu, 2.55 for Al and −1.79 for Se. A line's dipole needn't follow from the mean Born charges, since their principal values run from 1.78 to 2.93 for Al and from −3.22 to −0.77 for Se.", "Spin–orbit coupling more than halves the gap in r²SCAN+rVV10, so these values, which leave it out, may be far off."]}, "run_times": {"this_property": ["r²SCAN+rVV10 finite-difference Γ-point phonons with their ground state (8 atoms, 200 k-points): 48 s on 16 vCPUs (AMD EPYC).", "r²SCAN DFPT permittivity and Born charges with their ground state (8 atoms, 200 k-points, further k-points of its own for the field's response): 19 s on 16 vCPUs (AMD EPYC).", "Together these used 18 vCPU-minutes."]}}